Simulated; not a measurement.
{"formula": "YFe5Al7", "space_group": "Imm2", "property": "Bader charges", "method": {"name": "r²SCAN, with Bader's analysis of the density", "program": "our DFT code", "known_error": "In our tests on over 100 crystals, our DFT code's and VASP's mean charges of an element differed by 0.01 e in the median, and by about 0.3 e at most, in perchlorates, where our DFT code's match a calculation with all the electrons."}, "notes": ["Sites are numbered by element in the order of the structure's list, and are given only where an element's atoms differ by 0.05 e or more.", "A Bader charge is not an oxidation state: in a salt it's usually smaller, and in an alloy it also counts how the atoms share the space.", "Our own script averages the atoms' charges, and gives any maximum of the density on a bond between two like atoms of a non-metal or metalloid to those atoms.", "Electrons between the atoms, as in an electride, count as an atom's unless the density has a maximum there.", "The remaining notes are on the crystal's structure and ground state.", "r²SCAN can give a metal moments that are too large, or that the real one lacks, and can choose the wrong order."], "values": {"mean_charges_e": {"Y": 1.57, "Fe": -1.35, "Al": 0.74}, "charges_of_unlike_sites_e": {"Fe1": -0.66, "Fe2": -1.53, "Al1": 0.51, "Al2": 0.78, "Al3": 0.78, "Al4": 0.86, "Al5": 0.71}, "mean_basin_volumes_Å3": {"Y": 14.8, "Fe": 18.1, "Al": 11.9}}, "structure": {"cell": {"a": 4.985, "b": 8.699, "c": 8.701}, "sites": [["Y", "2a", 0, 0, 0], ["Fe", "2b", 0, 0.5, 0.2682], ["Fe", "8e", 0.2501, 0.2498, 0.7553], ["Al", "2a", 0, 0, 0.3453], ["Al", "2a", 0, 0, 0.6646], ["Al", "2b", 0, 0.5, 0.7307], ["Al", "4d", 0, 0.2889, 0.5004], ["Al", "4d", 0, 0.3439, 0.0105]], "relaxed_in": "r²SCAN", "starting_structure": "a calculated one from the Materials Project"}, "ground_state": {"method": "r²SCAN", "program": "our DFT code", "energy_above_hull_meV_per_atom": 0, "magnetic_order": "ferromagnetic"}, "run_times": {"this_property": ["Our DFT code, r²SCAN single point with Bader charges (13 atoms, 600 k-points, spin-polarised): 78 s on 16 vCPUs (AMD EPYC)."]}}